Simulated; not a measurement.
{"title": "Selective deposition: HfCl₄ [hafnium tetrachloride] on a layer of the inhibitor BuPO₃H₂ [butylphosphonic acid] on hydroxylated monoclinic ZrO₂(-111), with 4.5 bridging OH per nm²", "layer": {"each_molecule_binds_by": "BuPO₃H₂ + OH* → PC₄H₁₀O₃* + H₂O", "molecules_in_the_full_cell": 6, "molecules_per_nm2": 4.5, "note": "The layer is taken as given here, whether or not it would form and last at a process's temperature. Its groups differ in their H atoms, and by their shortest bonds the cell has 3 PC₄H₁₀O₃, 2 PC₄H₉O₃ and 1 PC₄H₁₁O₃."}, "notation": "A star marks what is bound to the surface, and an inhibitor's group is written as its formula in square brackets.", "series": [{"series": "Selective deposition: HfCl₄ [hafnium tetrachloride] on a layer of BuPO₃H₂ [butylphosphonic acid] on each surface", "what_changes": "the surface"}, {"series": "Selective deposition: each precursor on a layer of BuPO₃H₂ [butylphosphonic acid] on hydroxylated monoclinic ZrO₂(-111), with 4.5 bridging OH per nm²", "what_changes": "the precursor"}, {"series": "Selective deposition: HfCl₄ [hafnium tetrachloride] on a layer of each inhibitor on hydroxylated monoclinic ZrO₂(-111), with 4.5 bridging OH per nm²", "what_changes": "the inhibitor"}], "method": {"slab": "The slab was cut from the bulk crystal, with 3 trilayers, of which the lowest is held. Water was split on it, at places that were sought with the learned potential PET-MAD and ranked in r²SCAN+rVV10. Its back has the same ending, which is held too. Learned potentials proposed the layer's packing. For this record DFT relaxed all but the 45 held atoms of the slab's 222 (Zr₃₆P₆C₂₄H₆₆O₉₀), in a periodic cell of 11.97 by 12.18 Å at 114° (1.33 nm²) that is 32.5 Å high. Those atoms and that height are the full layer's.", "dft": "Plane-wave PAW DFT, with a cutoff of 540 eV (around which the plane waves fade out), the Γ point alone, Gaussian smearing of 0.01 eV and a dipole correction. Each gas is one molecule in a box, at the same cutoff. Structures were converged on r²SCAN+rVV10's own forces, to 0.05 eV/Å, or at worst 0.1, unless a doubt says otherwise, by our optimiser, in which a learned potential only chooses the next point. Each energy is then a single point with a search for lower electronic states, magnetic ones included. The values in HSE06-D3(BJ), optB88-vdW, rev-vdW-DF2 and ωB97M-V are such single points on r²SCAN+rVV10's structures, and not those methods' own minima or saddles.", "search": "The structures were proposed by the potential PET-MAD (PET-MAD-S 1.6, learned from r²SCAN without spin), with D3(BJ) added. For binding, the whole precursor was dropped on the layer from up to 26 starts, and the lowest were briefly annealed with the layer. A reaction's own start counts as bound too, unless the potential's way in to it has a hump that would hinder it. A lower start behind such a hump is noted, or listed as a reaction if it binds by over 1.8 eV. Each search's energies count from the lowest, in DFT, of a few forms of the layer alone, among them any lower one that it had itself made. These reactions were searched, unless a note says otherwise: the sort that is fastest on the clean face and up to two others, at the roomiest places that the layer leaves, and the likeliest of a few sorts of attack on the inhibitor. For each, the precursor was lowered into the layer from up to 26 starts, held with its bonds half made, and annealed. The lowest structures were climbed to saddles, or scanned along those bonds. Where the top was low, the precursor was also drawn back out by stages, to look for a higher point on its way in. DFT then converged the best path's top and its products, but didn't follow the path between them. A saddle has a negative curvature in DFT along the reacting bonds, and may have soft unstable motions besides. Where none was reached, the top is a structure that springs held, without the springs' energy, which can lie above or below the true saddle. Where the way in has a top too, the values are for the one whose free energy at 500 K is estimated to be higher, and each rate takes whichever is higher by its own method and temperature. One search or more was repeated with springs that keep the face's reacting atoms or the attacked inhibitor in place, as its first path had strayed. That can also bar a real path, such as one that pulls an atom out of the face. A second learned potential also annealed some of the best structures, and its structure is used where DFT found that clearly lower. A lower pose or path, or another reaction altogether, may exist.", "warnings": "The optimiser's points go through the program's interface for dynamics, which can warn of a trajectory's energy whenever the search jumps to an unrelated structure. A real change of electronic state at a given structure shows against its single point, and is then listed as a doubt.", "states": "All of these are r²SCAN+rVV10's, unless a key names another method. An atom's number is its place in the cell, and a bonded neighbour is any atom within about 1.3 times the sum of the covalent radii, which at a saddle can be a mere contact. Energies count from the surface before the step, with any arriving gas far away. A slab's gap and edges are those of the whole thin slab at its k-points, surface states and underside included, so they aren't the material's own. The dipole is the whole cell's, and is positive where its positive end is on top. The room above a site is the mean distance to the inhibitors' nearest heavy atom from points 1.5, 3 and 4.5 Å above it, each counted up to 6 Å. Positions are those of the precursor and the atoms that hold it, with the vacuum along +z.", "rates": "Rates are by transition-state theory, from each named method's energies on r²SCAN+rVV10's structures, with a value for each temperature. The spread is the range of the methods' logarithms. rev-vdW-DF2 and optB88-vdW are close kin, so their agreement shows little. Gases are ideal, with their translation, rigid rotation, symmetry number and spin. Calculated vibrations are r²SCAN+rVV10's harmonic ones, of the whole molecule and of the surface's light atoms that it engages. A small imaginary one counts as real, and any under 50 cm⁻¹ is raised to that. Vibrations from the clean face are r²SCAN+rVV10's harmonic ones for the same sort of state without the inhibitor, so they leave out any entropy that crowding takes. Estimated vibrations come from a rule of ours, which turns a gas's rigid motions into soft vibrations and is fitted to calculated ones, so their prefactors are only typical ones. On 919 calculated states, most of them outside that fit, it misses the free energy's thermal part by 12% on average (about 13-fold in a rate at 280 °C), and by far more with bulky ligands, so it's shifted to match a like calculated state where there is one. Every site is taken to cover 0.2 nm², to match the calculated one, to ignore its neighbours and to trap each molecule that strikes it while it's empty. Desorption follows from that by detailed balance. “At once” marks a constant over kT/h, about 10¹³ s⁻¹, where this theory fails and no spread is given. A reaction's rate is how fast an unreacted site is converted for good, if that were its only reaction. A product can fall back until its by-product leaves, or until a further step uses it up, which is assumed to take a second. Only the time that a site spends unreacted is counted, so a rate can exceed that step's. The rate includes the wait for a molecule, so it can't exceed the collisions, and methods that all reach that limit may still differ on the barrier. Tunnelling, other conformers and a weakly bound molecule's free gliding are left out, so the spread isn't the whole error. These are single steps on an ideal face, and not rates of growth."}, "known_errors": ["This method's transition states missed our check against measurements: r²SCAN+rVV10 put 18 of 19, mostly of small molecules on silicon and metals, lower against the gas than experiments do, and was off by 0.38 eV on average (76% of their mean size, or 3.7 decades in a rate at 250 °C), and rev-vdW-DF2 by 0.30 eV (59%). A second check judged r²SCAN+rVV10's mean errors by pass marks that we fixed beforehand. Its measurements are mostly of small molecules, and its desorptions mostly of weakly bound ones, near 200 K. The 55 free-energy barriers to desorption from metals were 22% off, mostly too high, which passes, but is no better than guessing one value for all (rev-vdW-DF2 was 30% off, mostly too low, and misses). Without Au and Ag r²SCAN+rVV10's error is 32%, which would miss. The 31 on bare oxides and graphite were 18% off, which passes (rev-vdW-DF2 was 29% off, and misses). The 20 prefactors of desorption were 1.5 decades off, mostly too high, which only just passes, but is no better than guessing one value for all. The 16 free-energy barriers to a first reaction on metals were 26% off, mostly too low, which misses (rev-vdW-DF2 was 26% off, mostly too low, and misses). The 14 free-energy barriers to a layer's decomposition on metals were 51% off, mostly too high, which misses, and is no better than guessing one value for all (rev-vdW-DF2 was 50% off, and misses). The worst was four times too high, in a perfect layer that left its fragments no free site, and 3 more layers gave no value. The 10 chances that a precursor reacts at a collision were 4.2 decades off, too high in 8, which misses, and is no better than guessing one value for all (rev-vdW-DF2 was 4.0 decades off, too high in 8, and misses). About half of those references are our estimates from the dose that saturates a face, whereas the calculation is for its best site. The 12 chances that H₂ or CH₄ reacts at a collision with a metal were 1.6 decades off, too high in 12, which passes (rev-vdW-DF2 was 1.0 decades off, too high in 10, and passes). The 43 full layers' densities were 27% off, which misses. On metals the outcome was right for 42 of 43 molecules that react on heating, and 18 of 27 that leave whole, which misses. Another 5 of its slowest cases hadn't ended. No rate was checked for a precursor of Mo, Ru or Hf, on a native oxide, or for any precursor on a layer.", "The layer is one packing in a small periodic cell, on an ideal slab, and a missing molecule repeats in every cell. A real layer has a range of gaps, and boundaries and dirt, and can spread aside to make room. A co-reactant can also change it, as by hydrolysing a silane's remaining ligands. So these numbers don't say whether a real film grows. No barrier in a layer has been checked against a measurement.", "Forty cases on layers were searched again, from another seed and with twice the effort. In r²SCAN+rVV10, 76 bound states moved by 0.06 eV on average (5% of the binding), and three were lower by 0.2 to 0.9 eV. 126 reactions' tops moved by 0.15 eV (13% of their mean distance from the gas's level): 12 were lower by 0.2 to 1.3 eV, and 14 higher by 0.2 to 1.0. So the fastest rate at 250 °C moved over a hundredfold on 17 of 75 faces. Both searches share their potentials and their rules for sites, and can miss the same path.", "Outside the rates, energies are electronic ones, extrapolated to no smearing, with no zero-point, thermal or entropy terms and no spin–orbit coupling. They hold for this slab and coverage, and the slab's size wasn't varied for this case.", "These are calculated steps on ideal slabs, and no forecast of whether or where a film grows, even where the methods agree. A rule that we built on such steps called 22 of 50 published cases of selective deposition rightly (44%), where always saying “no selectivity” gets 25."], "on_the_full_layer": {"the_layer_alone": {"room_above_the_roomiest_site_Å": 2.4, "gap_eV": {"r²SCAN+rVV10": 4.36, "HSE06-D3(BJ)": 5.48}, "band_edges_from_the_vacuum_eV": {"r²SCAN+rVV10": {"highest_filled": -5.92, "lowest_empty": -1.56}, "HSE06-D3(BJ)": {"highest_filled": -6.63, "lowest_empty": -1.15}}, "dipole_e_Å": 0.43}, "binding": {"doubts": ["Some of these results are doubtful; see the notes after them."], "value": {"quantity": "adsorption energy of the whole precursor, which is negative where it binds", "eV": {"r²SCAN+rVV10": -1.32, "HSE06-D3(BJ)": -1.42, "optB88-vdW": -1.28, "rev-vdW-DF2": -0.96, "ωB97M-V": -1.59}, "agreement": "The slab's 5 methods with dispersion agree on the sign, and span 0.63 eV, or 48% of r²SCAN+rVV10's value."}, "held_by": "bonding of its Hf to an inhibitor's O", "shortest_distances_Å": {"its Hf to an inhibitor's O": 2.09}, "height_of_its_Hf_above_the_undisturbed_layer's_highest_heavy_atom_Å": -1.4, "bader_charge_of_the_bound_molecule_e": -0.1, "changes_among_the_surface's_own_bonds": "O194–H204 formed, and H150–O194 and O193–H204 parted", "notes_on_the_results": {"doubts": ["A proton of the surface has already moved in the bound state, from which no path was searched, so a barrier from it is an upper limit, and a rate that waits on it a lower one.", "The search met a form of the layer that lies 0.27 eV below the one that it was given, and its energies count from that."]}}, "reactions": [{"sort": "exchange of its Cl with the face's O–H", "equation": "O–H* + HfCl₄ → O–HfCl₃* + HCl"}, {"sort": "an attack at the inhibitor's own O–H", "equation": "[C₄H₁₀O₃P]H* + HfCl₄ → [C₄H₁₀O₃P]HfCl₃* + HCl", "outcome": "DFT converged a saddle. On the way in between the inhibitors, the potential found no hump that lay above both its own top of the reaction and a level 1.1 eV under the gas.", "doubts": ["Some of these results are doubtful; see the notes after them."], "values": [{"quantity": "energy of the saddle, from the layer and the gas apart", "eV": {"r²SCAN+rVV10": 0.13, "HSE06-D3(BJ)": 0.12, "optB88-vdW": 0.09, "rev-vdW-DF2": 0.37, "ωB97M-V": 0.06}, "agreement": "The slab's 5 methods with dispersion agree on the sign, and span 0.31 eV, or 238% of r²SCAN+rVV10's value."}, {"quantity": "barrier, from the bound precursor to the saddle", "eV": {"r²SCAN+rVV10": 1.45, "HSE06-D3(BJ)": 1.53, "optB88-vdW": 1.37, "rev-vdW-DF2": 1.33, "ωB97M-V": 1.65}, "agreement": "The slab's 5 methods with dispersion span 0.32 eV, or 22% of r²SCAN+rVV10's value."}, {"quantity": "reaction energy with its last product in the gas, from the layer and the gas apart", "eV": {"r²SCAN+rVV10": 0.43, "HSE06-D3(BJ)": 0.3, "optB88-vdW": 0.35, "rev-vdW-DF2": 0.57, "ωB97M-V": 0.26}, "agreement": "The slab's 5 methods with dispersion agree on the sign, and span 0.31 eV, or 72% of r²SCAN+rVV10's value."}], "states": [{"state": "the reaction's top", "energy_eV": 0.13, "lengths_Å": {"H204–Cl224": 1.45, "Hf223–O193": 2.06, "O193–H204": 1.42, "Hf223–Cl224": 2.68}, "height_of_its_Hf_above_the_undisturbed_layer's_highest_heavy_atom_Å": -1.5, "bonded_neighbours_Å": {"O193": "P191 1.63, Hf223 2.06", "H204": "Cl224 1.45", "Hf223": "O193 2.06, Cl225 2.31, Cl226 2.33, Cl227 2.33, Cl224 2.68", "Cl224": "H204 1.45, Hf223 2.68"}, "bader_charges_e": {"O193": -1.43, "H204": 0.5, "Hf223": 2.48, "Cl224": -0.52}, "gap_eV": {"r²SCAN+rVV10": 3.58, "HSE06-D3(BJ)": 4.67}, "dipole_e_Å": -0.04}, {"state": "the surface without what leaves", "energy_eV": 0.43, "lengths_Å": {"Hf223–O193": 1.92}, "height_of_its_Hf_above_the_undisturbed_layer's_highest_heavy_atom_Å": -1.6, "other_changes_among_the_surface's_own_bonds": "H150–O194 parted", "bonded_neighbours_Å": {"O193": "P191 1.62, Hf223 1.92", "Hf223": "O193 1.92, Cl225 2.31, Cl227 2.32, Cl226 2.32"}, "bader_charges_e": {"O193": -1.42, "Hf223": 2.46}, "gap_eV": {"r²SCAN+rVV10": 3.78, "HSE06-D3(BJ)": 4.84}, "dipole_e_Å": 0.15}], "positions_Å": {"the reaction's top": "P191 4.10 3.08 17.98; O193 4.95 2.20 19.06; H204 4.36 0.91 19.04; Hf223 5.06 1.94 21.10; Cl224 3.83 -0.12 19.91; Cl225 6.90 0.68 21.72; Cl226 5.93 4.05 21.57; Cl227 3.55 1.69 22.85"}, "notes_on_the_results": {"doubts": ["Its saddle wasn't followed down to the reactants and the products.", "Its product's acid group has another O that could also bond to the Hf. That chelate wasn't searched for, and may be lower.", "In the learned potential its products didn't keep the equation's bonds while they lay together on the surface, so only their energy apart is given.", "The search met a form of the layer that lies 0.27 eV below the one that it was given, and its energies count from that."]}}], "not_searched": ["The clean face's reaction HfCl₄ → HfCl₃* + Cl* wasn't searched here."], "rates": {"celsius": [150, 250, 350], "gas_pressure_Pa": 10, "log10_collisions_with_a_site_per_second": [4.2, 4.1, 4.1], "the_whole_molecule": {"vibrations": "estimated", "entropy_of_adsorption_J_per_mol_K_at_250_C_and_1_bar": -180, "desorption": {"log10_prefactor_per_second_at_250_C": 17.3, "arrhenius_activation_energy_eV_at_250_C": {"r²SCAN+rVV10": 1.31, "rev-vdW-DF2": 0.96, "optB88-vdW": 1.27, "HSE06-D3(BJ)": 1.41, "ωB97M-V": 1.58}, "log10_rate_constant_per_second": {"r²SCAN+rVV10": [1.6, 4.7, 6.7], "rev-vdW-DF2": [5.9, 8.1, 9.5], "optB88-vdW": [2.1, 5.0, 7.0], "HSE06-D3(BJ)": [0.4, 3.7, 5.8], "ωB97M-V": [-1.6, 2.0, 4.5], "spread": [7.5, 6.1, 5.0]}}, "log10_share_of_sites_taken_if_it_did_not_react": {"r²SCAN+rVV10": [0.0, -0.7, -2.6], "rev-vdW-DF2": [-1.7, -4.0, -5.5], "optB88-vdW": [0.0, -1.0, -2.9], "HSE06-D3(BJ)": [0.0, -0.1, -1.8], "ωB97M-V": [0.0, 0.0, -0.5], "spread": [1.7, 4.0, 5.0]}}, "reactions": [{"equation": "O–H* + HfCl₄ → O–HfCl₃* + HCl"}, {"equation": "[C₄H₁₀O₃P]H* + HfCl₄ → [C₄H₁₀O₃P]HfCl₃* + HCl, where the inhibitor's group is in square brackets", "vibrations": "calculated and estimated", "over_its_transition_state_from_the_bound_molecule": {"log10_prefactor_per_second_at_250_C": 13.1, "arrhenius_activation_energy_eV_at_250_C": {"r²SCAN+rVV10": 1.44, "rev-vdW-DF2": 1.32, "optB88-vdW": 1.36, "HSE06-D3(BJ)": 1.52, "ωB97M-V": 1.64}, "log10_rate_constant_per_second": {"r²SCAN+rVV10": [-4.0, -0.8, 1.5], "rev-vdW-DF2": [-2.7, 0.4, 2.4], "optB88-vdW": [-3.0, 0.0, 2.1], "HSE06-D3(BJ)": [-5.0, -1.6, 0.8], "ωB97M-V": [-6.4, -2.7, -0.2], "spread": [3.7, 3.1, 2.6]}}, "log10_chance_that_a_colliding_molecule_reacts_before_it_leaves": {"r²SCAN+rVV10": [-6.4, -5.8, -5.4], "rev-vdW-DF2": [-8.7, -7.8, -7.2], "optB88-vdW": [-5.6, -5.2, -4.9], "HSE06-D3(BJ)": [-5.6, -5.3, -5.1], "ωB97M-V": [-5.0, -4.8, -4.7], "spread": [3.7, 3.0, 2.5]}, "log10_rate_per_site_per_second_if_it_were_the_only_reaction": {"r²SCAN+rVV10": [-4.8, -1.8, -1.3], "rev-vdW-DF2": [-4.5, -3.7, -3.1], "optB88-vdW": [-3.5, -1.1, -0.9], "HSE06-D3(BJ)": [-5.1, -1.8, -1.0], "ωB97M-V": [-6.5, -2.8, -0.7], "spread": [3.0, 2.6, 2.4]}}]}}, "on_the_layer_with_one_molecule_missing": {"the_layer_alone": {"room_above_the_roomiest_site_Å": 2.3, "gap_eV": {"r²SCAN+rVV10": 4.4, "HSE06-D3(BJ)": 5.51}, "band_edges_from_the_vacuum_eV": {"r²SCAN+rVV10": {"highest_filled": -5.98, "lowest_empty": -1.58}, "HSE06-D3(BJ)": {"highest_filled": -6.69, "lowest_empty": -1.18}}, "dipole_e_Å": 0.39}, "reactions": [{"sort": "exchange of its Cl with the face's O–H", "equation": "O–H* + HfCl₄ → O–HfCl₃* + HCl"}, {"sort": "an attack at the inhibitor's own O–H", "equation": "[C₄H₁₀O₃P]H* + HfCl₄ → [C₄H₁₀O₃P]HfCl₃* + HCl", "outcome": "DFT converged a saddle. On the way in between the inhibitors, the potential found no hump that lay above both its own top of the reaction and a level 1.1 eV under the gas.", "doubts": ["Some of these results are doubtful; see the notes after them."], "values": [{"quantity": "energy of the saddle, from the layer and the gas apart", "eV": {"r²SCAN+rVV10": 0.13, "HSE06-D3(BJ)": -0.06, "optB88-vdW": -0.11, "rev-vdW-DF2": 0.17, "ωB97M-V": 0.17}, "agreement": "The slab's 5 methods with dispersion disagree on the sign, and span 0.28 eV, or 215% of r²SCAN+rVV10's value."}, {"quantity": "barrier, from the bound precursor to the saddle", "eV": {"r²SCAN+rVV10": 0.6, "HSE06-D3(BJ)": 0.59, "optB88-vdW": 0.6, "rev-vdW-DF2": 0.6, "ωB97M-V": 0.68}, "agreement": "The slab's 5 methods with dispersion span 0.09 eV, or 15% of r²SCAN+rVV10's value."}, {"quantity": "reaction energy with its last product in the gas, from the layer and the gas apart", "eV": {"r²SCAN+rVV10": -0.87, "HSE06-D3(BJ)": -1.11, "optB88-vdW": -1.0, "rev-vdW-DF2": -0.71, "ωB97M-V": -1.07}, "agreement": "The slab's 5 methods with dispersion agree on the sign, and span 0.40 eV, or 46% of r²SCAN+rVV10's value."}], "states": [{"state": "the reaction's top", "energy_eV": 0.13, "lengths_Å": {"H206–Cl208": 1.43, "Hf207–O195": 2.09, "O195–H206": 1.4, "Hf207–Cl208": 2.61}, "height_of_its_Hf_above_the_undisturbed_layer's_highest_heavy_atom_Å": -2.1, "other_changes_among_the_surface's_own_bonds": "Zr105–O196 parted", "bonded_neighbours_Å": {"O195": "P193 1.62, Hf207 2.09", "H206": "Cl208 1.43", "Hf207": "O195 2.09, Cl209 2.30, Cl210 2.33, Cl211 2.34, Cl208 2.61", "Cl208": "H206 1.43, Hf207 2.61"}, "bader_charges_e": {"O195": -1.45, "H206": 0.48, "Hf207": 2.48, "Cl208": -0.49}, "gap_eV": {"r²SCAN+rVV10": 3.7, "HSE06-D3(BJ)": 4.78}, "dipole_e_Å": -0.05}, {"state": "the surface without what leaves", "energy_eV": -0.87, "lengths_Å": {"Hf207–O195": 2.0}, "height_of_its_Hf_above_the_undisturbed_layer's_highest_heavy_atom_Å": -3.9, "other_changes_among_the_surface's_own_bonds": "H134–O140 formed, and O123–H134 parted", "bonded_neighbours_Å": {"O195": "P193 1.55, Hf207 2.00", "Hf207": "O195 2.00, O123 2.12, Cl211 2.33, Cl210 2.37, Cl209 2.38"}, "bader_charges_e": {"O195": -1.5, "Hf207": 2.57}, "gap_eV": {"r²SCAN+rVV10": 4.38, "HSE06-D3(BJ)": 5.49}, "dipole_e_Å": -0.16}], "positions_Å": {"the reaction's top": "P193 4.38 2.64 17.97; O195 5.65 2.21 18.88; H206 6.13 1.01 18.34; Hf207 6.10 1.30 20.70; Cl208 6.63 -0.29 18.69; Cl209 4.26 0.22 21.57; Cl210 7.90 0.25 21.75; Cl211 6.33 3.33 21.82"}, "notes_on_the_results": {"doubts": ["Its saddle wasn't followed down to the reactants and the products.", "Its product's acid group has another O that could also bond to the Hf. That chelate wasn't searched for, and may be lower.", "In the learned potential its products didn't keep the equation's bonds while they lay together on the surface, so only their energy apart is given.", "The search met a form of the layer that lies 0.85 eV below the one that it was given, and its energies count from that."]}}], "not_searched": ["The clean face's reaction HfCl₄ → HfCl₃* + Cl* wasn't searched here."], "rates": {"celsius": [150, 250, 350], "gas_pressure_Pa": 10, "log10_collisions_with_a_site_per_second": [4.2, 4.1, 4.1], "the_whole_molecule": {"vibrations": "estimated", "entropy_of_adsorption_J_per_mol_K_at_250_C_and_1_bar": -164, "log10_share_of_sites_taken_if_it_did_not_react": {"r²SCAN+rVV10": [-8.1, -9.0, -9.5], "rev-vdW-DF2": [-8.6, -9.4, -9.9], "optB88-vdW": [-5.1, -6.5, -7.5], "HSE06-D3(BJ)": [-5.9, -7.2, -8.0], "ωB97M-V": [-7.5, -8.5, -9.1], "spread": [3.5, 2.9, 2.4]}}, "reactions": [{"equation": "O–H* + HfCl₄ → O–HfCl₃* + HCl"}, {"equation": "[C₄H₁₀O₃P]H* + HfCl₄ → [C₄H₁₀O₃P]HfCl₃* + HCl, where the inhibitor's group is in square brackets", "vibrations": "calculated and estimated", "over_its_transition_state_from_the_bound_molecule": {"log10_prefactor_per_second_at_250_C": 12.2, "arrhenius_activation_energy_eV_at_250_C": {"r²SCAN+rVV10": 0.47, "rev-vdW-DF2": 0.46, "optB88-vdW": 0.47, "HSE06-D3(BJ)": 0.46, "ωB97M-V": 0.55}, "log10_rate_constant_per_second": {"r²SCAN+rVV10": [6.6, 7.7, 8.4], "rev-vdW-DF2": [6.7, 7.8, 8.5], "optB88-vdW": [6.6, 7.7, 8.4], "HSE06-D3(BJ)": [6.7, 7.8, 8.5], "ωB97M-V": [5.7, 6.9, 7.8], "spread": [1.0, 0.9, 0.7]}}, "log10_chance_that_a_colliding_molecule_reacts_before_it_leaves": {"r²SCAN+rVV10": [-5.6, -5.4, -5.2], "rev-vdW-DF2": [-6.1, -5.8, -5.5], "optB88-vdW": [-2.6, -3.0, -3.2], "HSE06-D3(BJ)": [-3.3, -3.5, -3.6], "ωB97M-V": [-6.0, -5.7, -5.4], "spread": [3.5, 2.8, 2.3]}, "log10_rate_per_site_per_second_if_it_were_the_only_reaction": {"r²SCAN+rVV10": [-1.5, -1.3, -1.1], "rev-vdW-DF2": [-1.9, -1.6, -1.4], "optB88-vdW": [1.5, 1.1, 0.9], "HSE06-D3(BJ)": [0.8, 0.6, 0.5], "ωB97M-V": [-1.8, -1.6, -1.4], "spread": [3.4, 2.7, 2.3]}}]}}, "notes_on_the_results": {"doubts": ["Every OH bridges two Zr, whereas half of those on the like face of HfO₂ are terminal, so the two differ in their sites as well as their cation."]}, "run_times": ["annealing of the layer with the learned potential PET-MAD and D3(BJ), 2 runs (206 to 222 atoms): 1,271 to 1,828 s each on 16 vCPUs (AMD EPYC).", "search for the precursor's poses on the layer with the learned potential PET-MAD and D3(BJ), 2 runs (211 to 227 atoms): 732 to 1,012 s each on 16 vCPUs (AMD EPYC).", "search for the precursor's reaction in the layer with the learned potential PET-MAD and D3(BJ), 6 runs (211 to 227 atoms): 3,605 to 5,703 s each on 16 vCPUs (AMD EPYC).", "r²SCAN+rVV10 relaxation of a molecule in the DFT code, with the learned potential PET-MAD choosing the steps, 2 runs (2 to 5 atoms): 15 to 19 s each on 8 vCPUs (AMD EPYC).", "r²SCAN+rVV10 single point of a molecule in the DFT code, with a search for lower electronic states, 2 runs (2 to 5 atoms): 16 to 35 s each on 8 vCPUs (AMD EPYC).", "r²SCAN+rVV10 relaxation, with the learned potential PET-MAD choosing the steps, 18 runs (206 to 227 atoms): 37 to 543 s each on 16 vCPUs (AMD EPYC, Intel Xeon).", "anneals by molecular dynamics, and relaxations with a learned potential, and not DFT, 5 runs (211 to 227 atoms): 80 to 158 s each on one shared H100.", "r²SCAN+rVV10 single point, with a search for lower electronic states, 15 runs (206 to 227 atoms): 127 to 673 s each on 16 vCPUs (AMD EPYC, Intel Xeon).", "r²SCAN+rVV10 held relaxation, with the learned potential PET-MAD choosing the steps, 2 runs (227 atoms): 71 to 454 s each on 16 vCPUs (AMD EPYC, Intel Xeon).", "r²SCAN+rVV10 search for a saddle in the DFT code, with the learned potential PET-MAD choosing the steps, 6 runs (211 to 227 atoms): 110 to 2,862 s each on 16 vCPUs (AMD EPYC, Intel Xeon).", "rev-vdW-DF2 single point, with a search for lower electronic states, 3 runs (206 to 222 atoms): 117 to 146 s each on 16 vCPUs (AMD EPYC, Intel Xeon).", "optB88-vdW single point, with a search for lower electronic states, 3 runs (206 to 222 atoms): 84 to 261 s each on 16 vCPUs (AMD EPYC, Intel Xeon).", "HSE06-D3(BJ) single point, with a search for lower electronic states, 3 runs (206 to 222 atoms): 1,014 to 2,007 s each on 16 vCPUs (Intel Xeon).", "ωB97M-V single point, with a search for lower electronic states, 3 runs (206 to 222 atoms): 2,508 to 4,191 s each on 16 vCPUs (AMD EPYC, Intel Xeon).", "rev-vdW-DF2 single point of a molecule in the DFT code, with a search for lower electronic states, 2 runs (2 to 5 atoms): 15 to 25 s each on 8 vCPUs (AMD EPYC).", "optB88-vdW single point of a molecule in the DFT code, with a search for lower electronic states, 2 runs (2 to 5 atoms): 11 to 25 s each on 8 vCPUs (AMD EPYC).", "HSE06-D3(BJ) single point of a molecule in the DFT code, with a search for lower electronic states, 2 runs (2 to 5 atoms): 14 to 31 s each on 8 vCPUs (AMD EPYC).", "ωB97M-V single point of a molecule in the DFT code, with a search for lower electronic states, 2 runs (2 to 5 atoms): 35 to 54 s each on 8 vCPUs (AMD EPYC).", "rev-vdW-DF2 single points on 6 structures in the DFT code, with a search for lower electronic states, 2 runs (211 to 227 atoms): 456 to 1,124 s each on 16 vCPUs (AMD EPYC, Intel Xeon).", "optB88-vdW single points on 6 structures in the DFT code, with a search for lower electronic states, 2 runs (211 to 227 atoms): 1,699 to 2,073 s each on 16 vCPUs (Intel Xeon).", "HSE06-D3(BJ) single points on 6 structures in the DFT code, with a search for lower electronic states, 2 runs (211 to 227 atoms): 14,620 to 16,403 s each on 16 vCPUs (Intel Xeon).", "a run of the DFT code that needed more memory, 2 runs (211 to 227 atoms): 2,206 to 2,873 s each on 16 vCPUs (Intel Xeon).", "ωB97M-V single points on 6 structures in the DFT code, with a search for lower electronic states, 2 runs (211 to 227 atoms): 10,376 to 24,727 s each on 32 vCPUs (Intel Xeon).", "r²SCAN+rVV10 force constants by finite differences in the DFT code, 4 runs (206 to 227 atoms): 310 to 2,404 s each on 16 vCPUs (Intel Xeon).", "r²SCAN+rVV10 force constants by finite differences in the DFT code (5 atoms): 127 s on 8 vCPUs (AMD EPYC)."]}